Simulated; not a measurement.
{"formula": "LaAsS", "space_group": "Pnma", "property": "orbital make-up of the electronic states", "method": {"name": "r²SCAN, with Löwdin's projections of the states", "program": "our DFT code", "known_error": "In our tests on 61 crystals, our DFT code and VASP agreed within 0.05 eV on a centre and 1 point on a share nine times in ten, but another choice of orbitals often changes a share by 10 to 60% of itself, and typically moves a centre by 0.1 eV, or by 0.3 for an early metal's d and 0.7 for a metal's p."}, "notes": ["Our DFT code projects the states on free atoms' orbitals, made orthogonal by Löwdin's method, and our own script averages over energy, so counts and shares are approximate.", "A shell's centre is the mean energy of the middle 80% of its filled states, over all its element's atoms, and its marks are the means around their 10% and 90% points. Its count includes its share of the bonds, so a formally empty shell has one too.", "Energies are from the Fermi level, and states are counted down to −12 eV, or −17 for La 5d, As 4s, As 4p and S 3p. A shell may have gaps between its marks, so its centre is a mean and needn't be a level. Weight in a distant band can pull a mark far out, and the centre too.", "Densities of states are of both spins, and are converged to about 5%, except beside narrow peaks and in dips. Those at the Fermi level are averaged over about 0.1 eV, so beside a steep edge they take in its tail.", "The rest of the states lies in shells that aren't named, such as most elements' outer s, or in no orbital, as between the atoms. Most metals' empty p shells aren't projected on, so their neighbours' counts and shares take in part of that weight.", "The d shell of La is wide enough to take in part of the neighbours' states, so its weight in the filled states and at the Fermi level can be too high.", "The f shell of La is empty in the free atom, so its count is mixed in from other states, and its weight in the filled states and at the Fermi level depends much on the projection."], "caution": "The crystal's structure or ground state is in some doubt; see the notes after the results.", "values": {"filled_shells": {"La 5d": {"electrons_per_atom": 1.9, "centre_eV": null, "lower_mark_eV": null, "upper_mark_eV": -1.0}, "La 4f": {"electrons_per_atom": 0.2, "centre_eV": -2.03, "lower_mark_eV": -3.8, "upper_mark_eV": -0.7}, "As 4s": {"electrons_per_atom": 1.7, "centre_eV": -10.43, "lower_mark_eV": -12.6, "upper_mark_eV": -5.8}, "As 4p": {"electrons_per_atom": 3.4, "centre_eV": null, "lower_mark_eV": null, "upper_mark_eV": -0.9}, "S 3p": {"electrons_per_atom": 4.7, "centre_eV": -2.82, "lower_mark_eV": -4.0, "upper_mark_eV": -1.6}}, "states_at_the_fermi_level_per_eV_per_atom": 0.002, "mean_states_per_eV_per_atom_in_ranges_from_the_fermi_level": {"−1.5 to 0 eV": 0.37, "−0.3 to 0 eV": 0.009, "0 to 0.3 eV": 0.01, "0 to 1.5 eV": 0.14}, "shares_at_the_fermi_level_percent": {"As 4p": 61, "As 4s": 17, "La 5d": 7, "S 3p": 6, "La 4f": 5, "the rest": 4}, "states_at_the_fermi_level_per_eV_per_atom_of_its_element": {"La 5d": 0.0, "La 4f": 0.0, "As 4s": 0.001, "As 4p": 0.004, "S 3p": 0.0}}, "structure": {"cell": {"a": 17.788, "b": 3.972, "c": 4.08}, "sites": [["La", "4c", 0.1464, 0.25, 0.2299], ["As", "4c", 0.0025, 0.25, 0.6982], ["S", "4c", 0.3142, 0.25, 0.2328]], "relaxed_in": "r²SCAN", "starting_structure": "a calculated one from the Materials Project"}, "ground_state": {"method": "r²SCAN", "program": "our DFT code", "energy_above_hull_meV_per_atom": 0, "magnetic_order": "none"}, "notes_on_the_results": {"notes": ["Part of La 5d lies far down, among the s bands, which pull its lower mark down to −11.6 eV, and can pull its centre too, which comes out at −3.68 eV, so neither is given as a value.", "Part of As 4p lies far down, among the s bands, which pull its lower mark down to −7.1 eV, and can pull its centre too, which comes out at −2.67 eV, so neither is given as a value.", "Within 1.5 eV of the Fermi level the density of states, per eV and atom and averaged over about 0.1 eV, is highest (0.71) at the lower end of that range. Unaveraged, it is under 0.002, as in a gap or a very light band, from about −0.17 to +0.17 eV.", "The remaining notes are on the crystal's structure and ground state.", "Learned potentials relaxed some other structures of this formula and put them higher, and DFT didn't calculate them, so one may still be lower.", "The ground state's bands, in r²SCAN, touch or overlap only slightly, and that functional can close a real gap."]}, "run_times": {"this_property": ["Our DFT code, r²SCAN single point with density of states (12 atoms, 168 k-points, 1,088-point k-mesh for the density of states): 23 s on 16 vCPUs (AMD EPYC)."]}}